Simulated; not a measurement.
{"formula": "La6ZnGe2S14", "space_group": "P3", "property": "refractive index and optical absorption", "method": {"name": "r²SCAN by independent particles, moved to HSE06's gap, without excitons, local fields, phonons or spin–orbit coupling", "program": "dft", "known_error": "In our tests on 54 crystals with direct gaps over 1.2 eV, it missed the refractive index measured below the gap by 3% on average, while Abbe numbers were about a quarter too high, and absorption near the edge was often only half the measured."}, "notes": ["r²SCAN misplaces the f levels of La, so the transitions from or to them are unreliable.", "The onsets share the error of HSE06's gap. In our tests on 150 semiconductors to which it gave 1 to 4 eV, HSE06 missed the measured gap by 0.3 eV on average, and was up to about 1 eV too narrow in ionic ones.", "The remaining notes are on the crystal's structure and ground state.", "The gap in r²SCAN is typically 20 to 30% too narrow, by our tests."], "values": {"refractive_index_at_long_wavelengths": 2.53, "electronic_permittivity": 6.38, "refractive_index_at_589_nm": 2.68, "refractive_index_at_589_nm_by_polarisation": {"across c": 2.68, "along c": 2.67}, "birefringence_at_long_wavelengths": 0.008, "birefringence_at_589_nm": 0.01, "abbe_number": 13, "onset_of_direct_absorption_at_1_per_μm_eV": 3.22, "onset_above_band_gap_eV": 0.37, "onset_of_direct_absorption_at_10_per_μm_eV": 3.5, "direct_absorption_at_589_nm_per_μm": 0, "efficiency_of_an_ideal_solar_cell_0.5_μm_thick_by_direct_absorption_percent": 2.9}, "structure": {"cell": {"a": 10.365, "c": 5.853}, "sites": [["La", "3d", 0.125, 0.3547, 0], ["La", "3d", 0.357, 0.2301, 0.4952], ["Zn", "1a", 0, 0, 0.7433], ["Ge", "1b", "1/3", "2/3", 0.4188], ["Ge", "1c", "2/3", "1/3", 0.91], ["S", "1b", "1/3", "2/3", 0.7905], ["S", "1c", "2/3", "1/3", 0.2827], ["S", "3d", 0.0868, 0.2418, 0.5277], ["S", "3d", 0.1082, 0.5868, 0.2696], ["S", "3d", 0.2442, 0.159, 1.0015], ["S", "3d", 0.522, 0.1077, 0.7632]], "relaxed_in": "r²SCAN", "starting_structure": "a guess, made by putting other elements into another crystal's structure, and relaxing or resizing it with learned potentials"}, "ground_state": {"method": "r²SCAN", "program": "dft", "energy_above_hull_meV_per_atom": 0, "magnetic_order": "none"}, "notes_on_the_results": {"notes": ["Every transition is moved up by 0.55 eV, which makes the least direct gap 3.00 eV, as in HSE06. The band gap in HSE06 is 2.85 eV, and without phonons nothing is absorbed between the two.", "The transition across r²SCAN's least direct gap, at M, is forbidden or nearly so: its Kane energy 2|p|²/m is under 0.01 eV. The first transition at that point whose mean Kane energy is 1 eV or more lies 0.99 eV higher.", "Some polarisation reaches 1 per μm at 3.19 eV, and at 3.34 eV all of them do, a spread of 0.15 eV. By axis, it is first reached at 3.19 eV across c and 3.34 eV along c.", "Up to 10 eV, the mean ε₂, smoothed, has a peak of 10 at 6.6 eV.", "Sunlight (AM1.5G) offers 2.8 mA/cm² above the band gap of 2.85 eV, of which a film 500 nm thick on a mirror, with no reflection at its front, absorbs 1.3 by direct transitions. With only the radiative loss of a perfect absorber with that gap, a film's efficiency would be 2.9%."]}, "run_times": {"this_property": ["HSE06 single point with band energies (23 atoms, 24 k-points, bands at 3 k-points): 87 s on 16 vCPUs (AMD EPYC).", "r²SCAN single point with independent-particle optics, 2 runs (23 atoms, 36 k-points): 91 s (1 k-point for the optics, 111 empty bands) and 20 min (173 empty bands) on 4 vCPUs (AMD EPYC).", "Together these used 1.8 vCPU-hours."]}}